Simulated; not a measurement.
{"formula": "C19H11N3", "space_group": "P-1", "property": "electric field gradients and quadrupole couplings", "method": {"name": "r²SCAN+rVV10", "program": "dft", "known_error": "In our tests on 74 crystals, 83 quadrupole couplings of various elements lay typically 10% from the measured ones, and within 25% four times in five, though small ones can be far off."}, "notes": ["The gradients are for atoms at rest. Vzz is the tensor's principal value of largest size. A coupling is the size of eQVzz/h, for the isotope's tabulated quadrupole moment Q (Stone, IAEA, INDC(NDS)-0833, 2021). A site's number counts its element's sites in the structure's order.", "Our tests had no ²H, and no ¹⁴N in a molecule. Where water or a CH₃, NH₃ or NH₄ group turns, a measured coupling is an average, and can be far smaller."], "caution": "Some of these results are doubtful; see the notes after them.", "structure": {"cell": {"a": 8.77, "b": 9.075, "c": 9.794, "alpha": 83.86, "beta": 62.28, "gamma": 78.16}, "sites": [["C", "2i", 0.0274, 0.2156, 0.4495], ["C", "2i", 0.0238, 0.7764, 0.887], ["C", "2i", 0.058, 0.1382, 0.3256], ["C", "2i", 0.0904, 0.8016, 0.7205], ["C", "2i", 0.1207, 0.6659, 0.5072], ["C", "2i", 0.1599, 0.5092, 0.7083], ["C", "2i", 0.1889, 0.92, 0.1484], ["C", "2i", 0.1928, 0.6549, 0.6218], ["C", "2i", 0.1995, 0.0168, 0.2453], ["C", "2i", 0.1943, 0.574, 0.3835], ["C", "2i", 0.2074, 0.912, 0.676], ["C", "2i", 0.244, 0.3774, 0.6354], ["C", "2i", 0.3234, 0.8022, 0.0753], ["C", "2i", 0.3287, 0.446, 0.3589], ["C", "2i", 0.353, 0.993, 0.2634], ["C", "2i", 0.3514, 0.3576, 0.4726], ["C", "2i", 0.3904, 0.345, 0.9743], ["C", "2i", 0.4739, 0.7792, 0.0963], ["C", "2i", 0.4886, 0.8764, 0.19], ["H", "2i", 0.0676, 0.5089, 0.8299], ["H", "2i", 0.106, 0.1908, 0.5104], ["H", "2i", 0.0729, 0.9323, 0.1323], ["H", "2i", 0.1457, 0.5964, 0.2982], ["H", "2i", 0.2246, 0.2757, 0.7056], ["H", "2i", 0.3097, 0.7247, 0.0065], ["H", "2i", 0.3335, 0.6565, 0.563], ["H", "2i", 0.3668, 0.0677, 0.3346], ["H", "2i", 0.404, 0.4053, 0.2415], ["H", "2i", 0.3938, 0.1395, 0.796], ["H", "2i", 0.4423, 0.2514, 0.4383], ["N", "2i", 0.03, 0.2387, 0.9813], ["N", "2i", 0.3003, 0.9982, 0.6383], ["N", "2i", 0.2815, 0.4477, 0.0311]], "relaxed_in": "r²SCAN+rVV10", "starting_structure": "a measured one from the Crystallography Open Database"}, "values": {"sites": {"C1": {"Vzz_1e21_V_per_m2": 3.38, "asymmetry": 0.14}, "C2": {"Vzz_1e21_V_per_m2": -3.21, "asymmetry": 0.03}, "C3": {"Vzz_1e21_V_per_m2": -2.19, "asymmetry": 0.18}, "C4": {"Vzz_1e21_V_per_m2": 1.62, "asymmetry": 0.94}, "C5": {"Vzz_1e21_V_per_m2": 2.48, "asymmetry": 0.72}, "C6": {"Vzz_1e21_V_per_m2": 2.94, "asymmetry": 0.72}, "C7": {"Vzz_1e21_V_per_m2": 2.73, "asymmetry": 0.15}, "C8": {"Vzz_1e21_V_per_m2": 2.29, "asymmetry": 0.18}, "C9": {"Vzz_1e21_V_per_m2": 2.79, "asymmetry": 0.39}, "C10": {"Vzz_1e21_V_per_m2": 2.83, "asymmetry": 0.13}, "C11": {"Vzz_1e21_V_per_m2": -3.3, "asymmetry": 0.06}, "C12": {"Vzz_1e21_V_per_m2": 2.74, "asymmetry": 0.32}, "C13": {"Vzz_1e21_V_per_m2": 3.21, "asymmetry": 0.24}, "C14": {"Vzz_1e21_V_per_m2": 2.89, "asymmetry": 0.2}, "C15": {"Vzz_1e21_V_per_m2": 2.86, "asymmetry": 0.18}, "C16": {"Vzz_1e21_V_per_m2": 2.9, "asymmetry": 0.19}, "C17": {"Vzz_1e21_V_per_m2": -3.7, "asymmetry": 0.03}, "C18": {"Vzz_1e21_V_per_m2": -2.02, "asymmetry": 0.22}, "C19": {"Vzz_1e21_V_per_m2": 3.28, "asymmetry": 0.26}, "H1": {"Vzz_1e21_V_per_m2": 2.8, "asymmetry": 0.09, "isotope": "2H", "quadrupole_coupling_size_MHz": 0.193, "highest_NQR_line_MHz": 0.149}, "H2": {"Vzz_1e21_V_per_m2": 2.85, "asymmetry": 0.04, "isotope": "2H", "quadrupole_coupling_size_MHz": 0.197, "highest_NQR_line_MHz": 0.15}, "H3": {"Vzz_1e21_V_per_m2": 2.85, "asymmetry": 0.09, "isotope": "2H", "quadrupole_coupling_size_MHz": 0.197, "highest_NQR_line_MHz": 0.152}, "H4": {"Vzz_1e21_V_per_m2": 2.8, "asymmetry": 0.06, "isotope": "2H", "quadrupole_coupling_size_MHz": 0.193, "highest_NQR_line_MHz": 0.148}, "H5": {"Vzz_1e21_V_per_m2": 2.84, "asymmetry": 0.04, "isotope": "2H", "quadrupole_coupling_size_MHz": 0.196, "highest_NQR_line_MHz": 0.149}, "H6": {"Vzz_1e21_V_per_m2": 2.81, "asymmetry": 0.07, "isotope": "2H", "quadrupole_coupling_size_MHz": 0.194, "highest_NQR_line_MHz": 0.149}, "H7": {"Vzz_1e21_V_per_m2": 2.61, "asymmetry": 0.06, "isotope": "2H", "quadrupole_coupling_size_MHz": 0.181, "highest_NQR_line_MHz": 0.138}, "H8": {"Vzz_1e21_V_per_m2": 2.87, "asymmetry": 0.07, "isotope": "2H", "quadrupole_coupling_size_MHz": 0.198, "highest_NQR_line_MHz": 0.152}, "H9": {"Vzz_1e21_V_per_m2": 2.87, "asymmetry": 0.07, "isotope": "2H", "quadrupole_coupling_size_MHz": 0.198, "highest_NQR_line_MHz": 0.152}, "H10": {"Vzz_1e21_V_per_m2": 2.85, "asymmetry": 0.05, "isotope": "2H", "quadrupole_coupling_size_MHz": 0.197, "highest_NQR_line_MHz": 0.15}, "H11": {"Vzz_1e21_V_per_m2": 2.81, "asymmetry": 0.05, "isotope": "2H", "quadrupole_coupling_size_MHz": 0.194, "highest_NQR_line_MHz": 0.148}, "N1": {"Vzz_1e21_V_per_m2": -8.45, "asymmetry": 0.03, "Vzz_axis": "towards a neighbouring C", "isotope": "14N", "quadrupole_coupling_size_MHz": 4.18, "highest_NQR_line_MHz": 3.16}, "N2": {"Vzz_1e21_V_per_m2": -8.32, "asymmetry": 0.06, "Vzz_axis": "towards a neighbouring C", "isotope": "14N", "quadrupole_coupling_size_MHz": 4.11, "highest_NQR_line_MHz": 3.15}, "N3": {"Vzz_1e21_V_per_m2": -8.03, "asymmetry": 0.11, "Vzz_axis": "towards a neighbouring C", "isotope": "14N", "quadrupole_coupling_size_MHz": 3.97, "highest_NQR_line_MHz": 3.09}}}, "ground_state": {"method": "r²SCAN+rVV10", "program": "dft", "energy_above_hull_meV_per_atom": 328, "magnetic_order": "none"}, "notes_on_the_results": {"notes": ["By Löwdin's projections, N1's p orbital along the axis of Vzz holds 1.49 electrons, and the two across it 1.09 each on average; N2's p orbital along the axis of Vzz holds 1.49 electrons, and the two across it 1.09 each on average; N3's p orbital along the axis of Vzz holds 1.49 electrons, and the two across it 1.11 each on average. These counts move charge from anions to cations, so they compare only between sites with like neighbours, and to about 0.03 electron. In our tests such counts followed large changes of a gradient, but not always those of about 10%.", "Where the asymmetry is near 1, Vzz's sign and axis say little.", "The remaining notes are on the crystal's structure and ground state.", "Its volume ends 7% smaller than in the measured structure from which it began. The calculation leaves out thermal and zero-point expansion.", "In our tests on crystals of molecules, so narrow a gap in r²SCAN+rVV10 was typically 25 to 40% narrower than HSE06's, which may itself be too narrow."]}, "run_times": {"this_property": ["r²SCAN+rVV10 single point with electric field gradients (66 atoms, 64 k-points): 26 s on 16 vCPUs (AMD EPYC).", "r²SCAN+rVV10 single point (66 atoms, 64 k-points): 60 s on 16 vCPUs (AMD EPYC).", "Together these used 23 vCPU-minutes."]}}